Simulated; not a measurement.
{"film": "amorphous In–Ga–Zn oxide (In:Ga:Zn = 4:1:1)", "defect": "one or two trapped holes", "series": "Trapped holes in amorphous In–Ga–Zn oxide (In:Ga:Zn = 4:1:1), from site to site", "method": "Plane-wave PAW DFT in our DFT code, at the one k-point (¼, ¼, ¼) and at the film's own fixed lattice. r²SCAN found the structures, with the middle of a smooth cutoff at 330 eV in the searches and then at 540 eV. HSE06, DD-PBE0 and HISS are single points at those structures, at 510 eV. DD-PBE0 has 1/ε∞ = 0.257 of exact exchange, by the film's calculated ε∞, and HISS is a double range-separated hybrid. An even number of electrons was relaxed without spin, and then tested for a lower magnetic state in r²SCAN, but not in the hybrids. \"HSE06, relaxed\" is no single point, but has each structure converged again in HSE06. At each charge DFT relaxed starting structures about the site. Where a first round of those gave a form of the wanted sort, with an even number of electrons, a learned potential proposed more. The lowest form of that sort was taken, which needn't be the lowest in the cell. Where hops were searched, it then settled, step by step, into any lower minimum that it reaches with its charge kept, either over less than 0.2 eV or, if that minimum is no hop away, by a way no higher than its lowest hop. The film wasn't annealed about it. No atom comes or goes, and charge 0 is the perfect film. At +2 two O are bonded, as a peroxide. The first starts lay within about 3.5 Å of the chosen O, and were followed wherever they relaxed to. At +1 one hole is trapped, within 4.2 Å of the chosen O, and may lie on other atoms. A single hole counts as trapped if two atoms have at least 0.45 of its spin in r²SCAN, by Hirshfeld's moments. r²SCAN tends to spread a hole, and to distort the film too little about it. It may find none where a hybrid would, and the hybrids' single points may bind one too weakly. That, or a missed form, would make the correlation energy U too low. So a hole was also relaxed in HSE06 directly, with the metals pushed back from one O near the defect, and the spin set there. It began from r²SCAN's lowest minimum, or from the form with no hole, and r²SCAN's starts may include its result. In \"HSE06, relaxed\", levels and comparisons between sites take the lower of the two forms, unless that hole went over 4.2 Å away. Where it's over 0.1 eV the lower, those comparisons leave out the other methods' values that involve this charge, as a film's means always do. They leave out those values in every method where HSE06's hole didn't stay at the defect, and r²SCAN's lies over 0.2 eV above one that spread or went elsewhere. A formation energy has the Fermi level at the same method's conduction edge and has Kumagai and Oba's correction for a charge's images. A level (q/q′) is the Fermi level at which those charges' lowest forms tie. Unless they say otherwise, levels are counted from the same method's conduction edge in the perfect cell, with its atoms at rest, so a positive one is in the band. The valence edge is that cell's highest filled level, and a level under it means that the holes would rather be in the band. Two charges' forms may lie at different places, and what is calculated from both then includes the energy of that move. The edges are from a 2×2×2 mesh through Γ. Electrons that spread over more than a quarter of the atoms are the band's, and give no value. Atoms' charges and spins, lengths and harmonic wavenumbers are r²SCAN's, the last with all but the defect's own atoms held. A free energy adds the ideal gases, those atoms' modes and an O₂'s spin states, less the chosen O's three modes for each O of the film that those atoms include or replace, and no other change in the film's vibrations or edges. To see whether the glass itself had relaxed, each of r²SCAN's forms was undone and relaxed, which can miss a gain. A form one hop away wasn't, and may include one. It's the end of a hop that was recorded, and others may end lower. In, Ga and Zn count as bonded to O, F or N within 2.65, 2.35 and 2.5 Å, and to Cl within 0.35 more. Two anions are bonded within 2.1 Å, or 2.3 with Cl. A metal's count of O leaves out an added O₂. Its bond to O is broken or made if it passes that length by 0.15 Å on both sides. Coordinates are in Å from the middle of the defect's anions, or from the O that has most of a lone hole, as are a form's distances to the chosen site and to other forms. The film's change leaves out any atom that is added or taken out, with its bonds.", "film's_making": "The film is modelled by 7 cubic, periodic and stoichiometric cells of 174 atoms, with no surface and no hydrogen of their own. A learned potential cooled each from a melt, at 10 K/ps from 1,900 to 700 K, at no pressure. 1 more of this film's cells was dropped for beginning to crystallise. r²SCAN relaxed the cells to zero pressure, though a cube keeps a shear stress of about 1 GPa, and aged them: it put a vacancy (neutral, and +2) or a proton at each O, or a hydride beside each metal atom, relaxed, undid that and relaxed again, and kept any form that was over 0.04 eV lower with no O–O or metal–metal bond. A wider search can still find lower ones. A sputtered or ALD film isn't made so, and its structure may differ.", "known_errors": "At 30 sites of ten such defects in three compositions, r²SCAN's search was repeated with up to twice the starts and other random shakes. Of their 55 forms, 51 kept their energy within 0.05 eV. The other four differed by 0.3 to 0.5 eV (20 to 35% of r²SCAN's mean gap), two each way, so a search can miss a lower form. In cells four times as large, relaxed again in r²SCAN at the lower cutoff and with no new search, 55 formation energies moved by 0.13 eV, and 39 levels by 0.12 (root mean squares; both about 9% of that gap). Those of charged added O, of two holes and of two trapped electrons moved by up to 0.5. One lone hole spread further there. At the same structures, 16 r²SCAN levels differed in VASP by 0.04 eV, and 47 formation energies by 0.08 (root mean squares; 3 and 6% of that gap). From each method's conduction edge, 27 two-electron levels of added O, and of N, F or Cl in an O's place, lay on average 0.60 eV higher in r²SCAN than in the RPA with G₀W₀'s edge, and 0.42 higher in HSE06 (20 and 14% of G₀W₀'s gap). DD-PBE0's and HISS's differed from the RPA's by 2 and 4% of it (root mean squares).", "lab_check": "No energy or level of this defect in an amorphous film was compared with a measurement, so those and their trends with composition are unchecked. We found no sound measured energy of a peroxide of In, Ga or Zn. In crystals, the enthalpies of making Li₂O₂, SrO₂ and BaO₂ from their metals' oxides and O₂ were compared with measured ones, at 298 K and with r²SCAN's harmonic modes. HSE06's were too high by 0.29 eV for each added O (a root mean square; 49% of their size), which misses our bar of 0.2 eV, DD-PBE0's by 49%, HISS's by 41% and r²SCAN's by 27%. HSE06's changes between metals were off by 17% of the measured changes, within our bar of 50%. In crystalline β-Ga₂O₃ a spin resonance is put down to a hole that traps itself on one O, though that is disputed. r²SCAN's search found none there, which is a miss. HSE06's direct relaxation was added after that, and so doesn't count, but traps one, with its level 0.14 eV (3% of the gap) over the valence edge. HSE06's gap of amorphous InGaZnO₄ is 21% under measured ones, and DD-PBE0's and HISS's are 8 to 9% over.", "cell": {"atoms": "In48 Ga12 Zn12 O102", "side_Å": 13.23, "film's_density_g/cm³": 6.37}, "site": "cell 2, site 143, an O that was chosen for having the largest share of its cell's highest filled level in r²SCAN", "that_O_in_the_perfect_film": {"its_metals_(and_how_many_O_each_has)": "Ga at 1.83 Å (5 O), Zn at 1.94 Å (5 O), Zn at 2.10 Å (5 O), In at 2.17 Å (6 O)", "Bader_charge_e": -1.28, "electron's_potential_energy_over_the_mean_at_O_eV": 0.16, "atoms_within_3.5_Å_of_it_xyz": "O 0.00 0.00 0.00; Ga 0.91 1.47 0.60; Zn 1.41 -1.32 0.10; Zn -1.45 -1.10 1.04; In -1.15 0.51 -1.77; O -0.22 2.39 -0.90; O -0.34 -2.55 0.19; O 1.93 0.00 1.77; O -2.65 0.07 -0.31; O 2.65 -0.53 -1.19; O -0.71 -1.55 -2.57; O 0.07 2.53 1.84; O 0.74 0.74 -3.03; O -1.73 -0.23 2.73; Ga -1.12 -2.97 -1.39; In 1.62 -1.19 -2.86"}, "cell's_gap_eV": {"r²SCAN": 1.15, "HSE06": 2.21, "DD-PBE0": 2.96, "HISS": 3.09, "HSE06, relaxed": 2.27}, "calculated_static_permittivity_in_the_correction": 14.0, "charges": [{"charge": "+2", "starting_structures": "45, of which 2 shared their charge with a band, or had no bond to hold it", "it_is": "a peroxide ion", "bonds": ["O–O at 1.494 Å"], "its_anions": [{"atom": "O", "its_metals_(and_how_many_O_each_has)": "In at 2.23 Å (5 O), In at 2.35 Å (6 O), In at 2.40 Å (6 O)", "Bader_charge_e": -0.73}, {"atom": "O", "its_metals_(and_how_many_O_each_has)": "Zn at 2.01 Å (5 O), In at 2.41 Å (6 O)", "Bader_charge_e": -0.69}], "from_the_chosen_site_Å": 1.94, "film's_change": {"furthest_move": "O by 1.62 Å", "move_over_0.5_Å": "4 O and 2 Zn", "bonds_broken": "3 In–O, 1 Ga–O and 3 Zn–O", "bonds_made": "2 In–O and 2 Zn–O"}, "atoms_within_3.5_Å_xyz": "O -0.53 0.03 -0.53; O 0.53 -0.03 0.53; Zn 0.58 -1.82 1.43; In 0.74 0.27 -2.35; In -2.37 1.34 0.27; In -2.04 -1.75 -0.77; O 1.84 1.77 -1.17; O -0.92 2.48 1.16; In 0.50 1.28 2.55; O -1.37 -2.21 1.35; Ga 2.88 1.25 0.35; O 1.67 -2.71 -0.05; O 0.03 -0.67 3.24; O 1.90 2.34 1.47; O 1.41 -1.68 -2.61; In 0.24 3.40 -0.32", "its_own_atoms'_wavenumbers_cm⁻¹": [826, 449, 390, 297, 255, 222], "formation_energy_eV": {"r²SCAN": 2.31, "HSE06": 2.63, "DD-PBE0": 3.3, "HISS": 3.57, "HSE06, relaxed": 2.67}, "of_which_the_images'_correction_in_r²SCAN_eV": 0.43}, {"charge": "+1", "starting_structures": "12, of which 10 spread the hole over many atoms", "atoms_with_at_least_0.1_of_the_hole's_spin": [{"atom": "O", "its_metals_(and_how_many_O_each_has)": "In at 2.15 Å (5 O), In at 2.17 Å (5 O), In at 2.18 Å (6 O)", "Bader_charge_e": -1.06, "spin": 0.39}, {"atom": "O", "its_metals_(and_how_many_O_each_has)": "Ga at 1.83 Å (4 O), Zn at 2.01 Å (5 O), In at 2.23 Å (6 O)", "Bader_charge_e": -1.12, "spin": 0.31, "from_the_first_Å": 2.42}], "from_the_chosen_site_Å": 2.7, "film's_change": {"furthest_move": "Ga by 0.41 Å", "bonds_broken": "1 Ga–O"}, "atoms_within_3.5_Å_xyz": "O 0.00 0.00 0.00; In -1.27 1.40 1.02; In 1.79 0.24 -1.21; In -0.72 -1.92 -0.77; O 0.74 -2.11 0.91; O -1.61 2.07 -1.03; Ga 1.79 -1.04 1.95; O 1.24 -1.66 -1.95; O 0.71 0.13 2.85; O -1.53 -1.02 -2.53; O 2.28 2.11 -0.38; O -2.05 -2.37 0.83; O 0.06 2.74 1.84; O 0.99 0.92 -3.04; O -2.23 0.33 2.57", "formation_energy_eV": {"r²SCAN": 1.32, "HSE06": 1.85, "DD-PBE0": 2.21, "HISS": 2.45, "HSE06, relaxed": 1.81}, "of_which_the_images'_correction_in_r²SCAN_eV": 0.1, "the_hole_as_it_relaxed_in_HSE06_directly,_with_that_method's_lengths_and_spins": {"atoms_with_at_least_0.1_of_the_hole's_spin": [{"atom": "O", "its_metals_(and_how_many_O_each_has)": "In at 2.19 Å (5 O), In at 2.20 Å (5 O), In at 2.21 Å (6 O)", "spin": 0.59}, {"atom": "O", "its_metals_(and_how_many_O_each_has)": "Ga at 1.81 Å (4 O), Zn at 2.11 Å (5 O), In at 2.19 Å (6 O)", "spin": 0.31, "from_the_first_Å": 2.29}], "from_the_chosen_site_Å": 2.71, "from_the_other_charges'_forms_Å": {"+2": 3.0}, "film's_change": {"furthest_move": "O by 0.49 Å", "bonds_broken": "1 Ga–O"}, "formation_energy_eV": {"HSE06, relaxed": 1.81}}}], "between_the_charges'_forms_in_r²SCAN_Å": {"+2 and +1": 2.9}, "levels_from_the_conduction_edge_eV": {"(+2/0)": {"r²SCAN": -1.16, "HSE06": -1.31, "DD-PBE0": -1.65, "HISS": -1.78, "HSE06, relaxed": -1.34}, "(+2/+1)": {"r²SCAN": -0.99, "HSE06": -0.77, "DD-PBE0": -1.09, "HISS": -1.12, "HSE06, relaxed": -0.87}, "(+1/0)": {"r²SCAN": -1.32, "HSE06": -1.85, "DD-PBE0": -2.21, "HISS": -2.45, "HSE06, relaxed": -1.81}}, "those_levels_over_the_valence_edge_eV": {"(+2/0)": {"r²SCAN": 0.0, "HSE06": 0.89, "DD-PBE0": 1.31, "HISS": 1.31, "HSE06, relaxed": 0.93}, "(+2/+1)": {"r²SCAN": 0.16, "HSE06": 1.43, "DD-PBE0": 1.87, "HISS": 1.98, "HSE06, relaxed": 1.4}, "(+1/0)": {"r²SCAN": -0.17, "HSE06": 0.35, "DD-PBE0": 0.76, "HISS": 0.64, "HSE06, relaxed": 0.46}}, "correlation_energy_U,_the_second_electron's_level_less_the_first's_eV": {"r²SCAN": -0.33, "HSE06": -1.08, "DD-PBE0": -1.11, "HISS": -1.33, "HSE06, relaxed": -0.94}, "notes": ["In r²SCAN the level (+1/0) is under the valence edge, so that charge's holes would rather be in the band."], "note_on_the_runs": "A run of rough relaxations has up to four, with the time of all and the steps of the longest.", "run_times": ["rough r²SCAN relaxations of a search, in our DFT code, 33 runs (174 atoms): 152 to 1,776 s each on 4 vCPUs (AMD EPYC, AMD EPYC 9755, Intel Xeon).", "relaxations with a learned potential, and not DFT (174 atoms): 8 s on one shared H100.", "r²SCAN relaxation and single point, in our DFT code, 5 runs (174 atoms): 250 to 713 s each on 8 vCPUs (AMD EPYC, AMD EPYC 9755, Intel Xeon).", "single points in HSE06, DD-PBE0, HISS, with the search for lower states, in our DFT code, 3 runs (174 atoms): 54 to 135 s each on one H100.", "HSE06 relaxation and single point, in our DFT code, 4 runs (174 atoms): 29 to 73 s each on one H100.", "r²SCAN force constants by finite differences, in our DFT code, 2 runs (174 atoms): 633 to 780 s each on 8 vCPUs (Intel Xeon).", "rough r²SCAN relaxations of a search, in our DFT code (174 atoms): 57 s on 8 vCPUs (AMD EPYC).", "single points in HSE06, DD-PBE0, HISS, with the search for lower states, in our DFT code (174 atoms): 53 s on one H200.", "HSE06 relaxation and single point, in our DFT code (174 atoms): 22 s on one H200.", "single points in r²SCAN, HSE06, DD-PBE0, HISS, with the search for lower states, in our DFT code (174 atoms): 131 s on one H200.", "single points in HSE06, with the search for lower states, in our DFT code (174 atoms): 41 s on one H200."]}